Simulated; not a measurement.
{"material": "amorphous W₇₈Ti₂₂", "nominal_atomic_percent": {"Ti": 22.0, "W": 78.0}, "how_its_cells_were_made": "The learned potential PET-MAD-S 1.6 cooled 6 melts of about 100 atoms (starting temperature 2900 to 3200 K) at 23 to 76 K/ps, with its pressure corrected to DFT's, to 45% of their starting temperature, and then to 300 K in a few ps. VASP, in r²SCAN at one k-point, without spin, then relaxed each glass's atoms and volume at 0 K. So fast a quench leaves more disorder than a real glass has, and the composition may really crystallise or unmix.", "cell": "Number 3 of 6. One cell's values scatter about the glass's.", "atoms_in_the_cell": {"Ti": 22, "W": 78}, "structure": {"method": "A learned potential's quench, relaxed in r²SCAN by VASP.", "cubic_cell_side_angstrom": 11.829, "positions_angstrom": {"Ti": [[3.2, 9.08, 1.05], [8.85, 7.7, 5.74], [1.27, 7.01, 1.97], [7.63, 10.01, 6.77], [2.87, 2.93, 8.77], [10.98, 8.09, 4.02], [4.54, 0.79, 4.38], [7.92, 3.48, 5.52], [4.1, 3.24, 11.63], [10.34, 4.8, 5.57], [0.57, 4.36, 7.5], [11.15, 11.02, 9.59], [7.94, 5.21, 7.62], [0.46, 11.25, 6.8], [11.17, 6.94, 7.31], [7.55, 11.47, 0.86], [4.47, 0.13, 1.16], [9.41, 0.9, 10.86], [5.84, 3.48, 9.28], [5.03, 5.08, 6.89], [3.79, 5.46, 9.59], [5.2, 10.28, 6.14]], "W": [[8.43, 7.83, 8.48], [8.97, 6.14, 3.6], [8.53, 6.29, 10.78], [5.98, 9.11, 8.91], [8.87, 9.34, 2.53], [0.78, 8.48, 11.43], [3.1, 3.15, 5.85], [0.91, 3.69, 4.53], [10.41, 5.24, 9.1], [3.93, 7.67, 5.2], [7.82, 8.75, 11.46], [2.5, 5.72, 6.81], [5.47, 7.33, 11.69], [1.2, 8.54, 6.35], [7.46, 0.75, 5.93], [9.88, 3.26, 3.17], [8.41, 10.49, 9.52], [0.55, 1.88, 7.16], [5.52, 2.24, 6.88], [4.54, 7.4, 2.62], [9.23, 4.94, 1.03], [5.87, 11.8, 8.39], [1.27, 6.62, 9.31], [0.26, 9.71, 1.83], [6.14, 6.39, 9.3], [0.01, 10.93, 4.09], [1.62, 1.12, 4.8], [7.92, 1.52, 3.47], [6.83, 11.04, 3.71], [6.56, 4.53, 11.73], [9.85, 3.03, 7.55], [7.8, 1.85, 8.55], [1.59, 0.44, 9.3], [8.32, 2.38, 0.96], [11.03, 2.95, 0.47], [1.76, 4.18, 1.43], [10.45, 1.53, 5.13], [10.23, 7.56, 1.19], [6.52, 1.47, 10.96], [11.53, 2.3, 9.76], [1.1, 9.19, 8.84], [3.32, 5.23, 4.08], [7.29, 4.2, 2.72], [6.28, 7.56, 6.74], [3.47, 10.44, 8.54], [4.11, 0.92, 10.1], [2.21, 11.55, 2.45], [6.2, 5.99, 4.41], [0.06, 0.23, 0.23], [11.42, 5.2, 2.67], [1.35, 4.2, 10.52], [3.46, 8.31, 10.27], [9.95, 0.34, 2.17], [0.34, 1.85, 2.54], [2.05, 1.77, 0.06], [6.08, 9.41, 1.61], [2.67, 10.53, 5.37], [7.32, 6.86, 1.7], [3.23, 0.73, 7.06], [10.36, 9.45, 7.33], [5.32, 10.43, 10.99], [3.21, 2.49, 2.82], [10.48, 8.15, 9.99], [8.83, 3.56, 10.38], [0.92, 6.28, 4.89], [9.44, 10.66, 4.98], [10.01, 10.17, 0.08], [4.36, 10.01, 3.45], [9.56, 0.22, 7.56], [2.8, 6.22, 0.06], [3.7, 7.88, 7.74], [1.95, 8.75, 3.64], [5.41, 3.42, 4.41], [4.76, 4.95, 1.85], [5.81, 2.25, 1.82], [11.59, 5.86, 11.65], [6.72, 8.52, 4.22], [2.37, 10.78, 11.26]]}}, "density": {"method": "The volume that VASP's r²SCAN gave after the learned potential's quench.", "known_error": "Against 31 measured amorphous metals it was 3% high on average, and its root-mean-square error in a change was 9%.", "g_per_cm3": 15.4}, "resistivity": {"method": "Calculated by the Kubo–Greenwood formula, in r²SCAN without spin, by our plane-wave PAW DFT code, at 500 eV on a shifted 3×3×3 mesh. The formula's delta function is broadened to a half-width of 0.1 eV at 1/e of its height. The conductivity is averaged over the axes. The structure is VASP's relaxed one, with no thermal motion, so the temperature enters only by the Fermi function. Spin–orbit coupling, localisation beyond the cell, and a real sample's impurities, voids and surfaces are left out.", "known_error": "It narrowly missed our bar on 93 measured amorphous metals with under 40% of Mn, Fe and Co. It was about 10% low on average, and the root-mean-square error of the logarithm was 26% (32% among films), against 53% for one constant. By a split made afterwards, the 71 that are based on transition metals give 21% against 28%, with 83% of clearly different pairs in the right order, where our bar is 85%. All ten that measure over 300 µΩ cm came out at 0.4 to 0.7 of that. Only one of the 93 held nitrogen, and none was a boride or phosphide of an early transition metal.", "cautions": ["Some of these results are doubtful; see the notes after them."], "at_300_k_microohm_cm": 156.0, "at_other_broadenings_microohm_cm": {"0.05 eV": 168.0, "0.2 eV": 143.0, "0.4 eV": 136.0}, "notes_on_the_results": {"cautions": ["In this cell, the program found no broadening at which the conductivity is level at 300 K.", "Among the checked alloys that were calculated at 100 to 200 µΩ cm, one constant did as well as this method (22%), so a small difference from another such alloy may not be real."]}}, "density_of_states": {"method": "Our sums over the same levels, in r²SCAN without spin, by our plane-wave PAW DFT code, each broadened by exp(−x²/s²) with s = 0.15 eV, and counting both spins.", "known_error": "It wasn't checked against measurements. A measured Sommerfeld coefficient is larger than the bare one, by the electrons' coupling to vibrations and spins.", "at_the_fermi_level_per_ev_and_atom": 0.77}, "run_times": ["r²SCAN ground state and Kubo–Greenwood sums in our DFT code (100 atoms): 378 s on 16 vCPUs (AMD EPYC)."]}